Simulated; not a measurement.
{"series": "AlN with 4 Mg on cation sites and 4 X on cation sites, in a cell of 48 formula units, as a film at +2% strain", "what_changes": "the element X", "about": "These values are gathered from the members' own records, and the series may have further members that aren't given here. A pair of members is compared in the methods that have both. The methods disagree on it if two put it in opposite orders, each by more than any stated margin, and it's otherwise too close to tell if one is within that margin. Signs are counted likewise. A percentage is null where the mean size is within the margin. Agreement between methods doesn't show that they're right.", "quantities": [{"quantity": "the wurtzite phase's gap, in eV", "methods_and_checks": ["DFT, from structures that the learned potential PET-MAD proposed. Each semilocal functional has its own relaxations, and any other method is a single point on those of r²SCAN+rVV10. A film is a bulk cell, strained from its own composition's stress-free wurtzite phase. The gap counts a defect's level. The nearest checks against measurements follow. The HSE06 gap, against AlScN, AlBN, AlYN and ZnMgO films: 12% off on 13 values (mark 10%); the changes are 39% off; 7 of 8 go the right way. This missed our marks."], "members": [{"member": "Ti", "r²SCAN+rVV10": 2.16, "r²SCAN": 2.16, "PBEsol": 1.86, "LDA": 1.85, "HSE06": 3.09}, {"member": "Zr", "r²SCAN+rVV10": 2.83, "r²SCAN": 2.85, "PBEsol": 2.42, "LDA": 2.39, "HSE06": 3.63}, {"member": "Hf", "r²SCAN+rVV10": 3.09, "r²SCAN": 3.12, "PBEsol": 2.64, "LDA": 2.63, "HSE06": 3.87}, {"member": "Si", "r²SCAN+rVV10": 3.84, "r²SCAN": 3.85, "PBEsol": 3.15, "LDA": 3.39, "HSE06": 4.61}], "agreement": {"margin": 0.03, "all methods": {"on_each_member's_sign": {"agree": 4, "disagree": 0}, "on_each_pair's_order": {"agree": 6, "disagree": 0}}, "r²SCAN against r²SCAN+rVV10": {"on_each_member's_sign": {"agree": 4, "disagree": 0}, "on_each_pair's_order": {"agree": 6, "disagree": 0}, "mean_difference": 0.015, "mean_absolute_difference_as_percent_of_the_mean_size": 0.5, "mean_absolute_difference_in_changes_between_members_as_percent_of_their_mean_size": 1.9}, "PBEsol against r²SCAN+rVV10": {"on_each_member's_sign": {"agree": 4, "disagree": 0}, "on_each_pair's_order": {"agree": 6, "disagree": 0}, "mean_difference": -0.462, "mean_absolute_difference_as_percent_of_the_mean_size": 15.5, "mean_absolute_difference_in_changes_between_members_as_percent_of_their_mean_size": 22.8}, "LDA against r²SCAN+rVV10": {"on_each_member's_sign": {"agree": 4, "disagree": 0}, "on_each_pair's_order": {"agree": 6, "disagree": 0}, "mean_difference": -0.415, "mean_absolute_difference_as_percent_of_the_mean_size": 13.9, "mean_absolute_difference_in_changes_between_members_as_percent_of_their_mean_size": 8.7}, "HSE06 against r²SCAN+rVV10": {"on_each_member's_sign": {"agree": 4, "disagree": 0}, "on_each_pair's_order": {"agree": 6, "disagree": 0}, "mean_difference": 0.82, "mean_absolute_difference_as_percent_of_the_mean_size": 27.5, "mean_absolute_difference_in_changes_between_members_as_percent_of_their_mean_size": 9.4}}}, {"quantity": "the barrier to uniform reversal by the layered hexagonal structure, in meV per formula unit", "methods_and_checks": ["DFT, from structures that the learned potential PET-MAD proposed. Each semilocal functional has its own relaxations, and any other method is a single point on those of r²SCAN+rVV10. A film is a bulk cell, strained from its own composition's stress-free wurtzite phase. A barrier is its top over the starting state, so it leaves out the larger climb from any lower structure on the way. Barriers have no measured values. The nearest checks against measurements follow, for r²SCAN+rVV10. The steepest slope of a uniform reversal's energy against its polarisation, in stress-free cells, against alloy films' coercive fields: 4.0 times as large on 9 values (mark 50%). This missed our marks. In clamped AlScN it's 6 times. Films switch by nuclei and moving walls. That slope's relative changes, against those of coercive fields: the changes are 39% off; 12 of 14 go the right way. This met our marks."], "members": [{"member": "Ti", "r²SCAN+rVV10": 182.8, "r²SCAN": 191.5, "PBEsol": 152.5, "LDA": 148.1, "HSE06": 182.3}, {"member": "Zr", "r²SCAN+rVV10": 194.4, "r²SCAN": 201.9, "PBEsol": 162.9, "LDA": 161.2, "HSE06": 191.2}, {"member": "Hf", "r²SCAN+rVV10": 191.8, "r²SCAN": 199.9, "PBEsol": 162.3, "LDA": 160.4, "HSE06": 193.1}, {"member": "Si", "r²SCAN+rVV10": 276.0, "r²SCAN": 284.3, "PBEsol": 242.2, "LDA": 241.5, "HSE06": 274.5}], "agreement": {"margin": 2.0, "all methods": {"on_each_member's_sign": {"agree": 4, "disagree": 0}, "on_each_pair's_order": {"agree": 5, "disagree": 0, "too_close_to_tell": 1}}, "r²SCAN against r²SCAN+rVV10": {"on_each_member's_sign": {"agree": 4, "disagree": 0}, "on_each_pair's_order": {"agree": 5, "disagree": 0, "too_close_to_tell": 1}, "mean_difference": 8.15, "mean_absolute_difference_as_percent_of_the_mean_size": 3.9, "mean_absolute_difference_in_changes_between_members_as_percent_of_their_mean_size": 1.3}, "PBEsol against r²SCAN+rVV10": {"on_each_member's_sign": {"agree": 4, "disagree": 0}, "on_each_pair's_order": {"agree": 5, "disagree": 0, "too_close_to_tell": 1}, "mean_difference": -31.3, "mean_absolute_difference_as_percent_of_the_mean_size": 14.8, "mean_absolute_difference_in_changes_between_members_as_percent_of_their_mean_size": 5.0}, "LDA against r²SCAN+rVV10": {"on_each_member's_sign": {"agree": 4, "disagree": 0}, "on_each_pair's_order": {"agree": 5, "disagree": 0, "too_close_to_tell": 1}, "mean_difference": -33.5, "mean_absolute_difference_as_percent_of_the_mean_size": 15.8, "mean_absolute_difference_in_changes_between_members_as_percent_of_their_mean_size": 4.0}, "HSE06 against r²SCAN+rVV10": {"on_each_member's_sign": {"agree": 4, "disagree": 0}, "on_each_pair's_order": {"agree": 5, "disagree": 0, "too_close_to_tell": 1}, "mean_difference": -0.975, "mean_absolute_difference_as_percent_of_the_mean_size": 0.8, "mean_absolute_difference_in_changes_between_members_as_percent_of_their_mean_size": 5.1}}}, {"quantity": "the barrier on the lowest free path found, in meV per formula unit", "methods_and_checks": ["DFT, from structures that the learned potential PET-MAD proposed. Each semilocal functional has its own relaxations, and any other method is a single point on those of r²SCAN+rVV10. A film is a bulk cell, strained from its own composition's stress-free wurtzite phase. A barrier is its top over the starting state, so it leaves out the larger climb from any lower structure on the way. On a free path the rows of atoms needn't reverse in step, so its barrier depends on the cell's size. The main method is r²SCAN+rVV10. The other methods have only the saddle that is highest in the main one. Barriers have no measured values. The nearest checks against measurements follow, for r²SCAN+rVV10. The steepest slope of a uniform reversal's energy against its polarisation, in stress-free cells, against alloy films' coercive fields: 4.0 times as large on 9 values (mark 50%). This missed our marks. In clamped AlScN it's 6 times. Films switch by nuclei and moving walls. That slope's relative changes, against those of coercive fields: the changes are 39% off; 12 of 14 go the right way. This met our marks."], "members": [{"member": "Ti", "r²SCAN+rVV10": 71.9, "r²SCAN": 69.5, "PBEsol": 68.7, "LDA": 71.0, "HSE06": 69.4}, {"member": "Zr", "r²SCAN+rVV10": 70.8, "r²SCAN": 68.9, "PBEsol": 68.3, "LDA": 70.0, "HSE06": 69.2}, {"member": "Hf", "r²SCAN+rVV10": 71.0, "r²SCAN": 68.7, "PBEsol": 68.0, "LDA": 70.4, "HSE06": 68.7}, {"member": "Si", "r²SCAN+rVV10": 76.1, "r²SCAN": 73.2, "PBEsol": 74.0, "LDA": 76.7, "HSE06": 73.6}], "agreement": {"margin": 2.0, "all methods": {"on_each_member's_sign": {"agree": 4, "disagree": 0}, "on_each_pair's_order": {"agree": 3, "disagree": 0, "too_close_to_tell": 3}}, "r²SCAN against r²SCAN+rVV10": {"on_each_member's_sign": {"agree": 4, "disagree": 0}, "on_each_pair's_order": {"agree": 3, "disagree": 0, "too_close_to_tell": 3}, "mean_difference": -2.37, "mean_absolute_difference_as_percent_of_the_mean_size": 3.3, "mean_absolute_difference_in_changes_between_members_as_percent_of_their_mean_size": 18.5}, "PBEsol against r²SCAN+rVV10": {"on_each_member's_sign": {"agree": 4, "disagree": 0}, "on_each_pair's_order": {"agree": 3, "disagree": 0, "too_close_to_tell": 3}, "mean_difference": -2.7, "mean_absolute_difference_as_percent_of_the_mean_size": 3.7, "mean_absolute_difference_in_changes_between_members_as_percent_of_their_mean_size": 22.6}, "LDA against r²SCAN+rVV10": {"on_each_member's_sign": {"agree": 4, "disagree": 0}, "on_each_pair's_order": {"agree": 3, "disagree": 0, "too_close_to_tell": 3}, "mean_difference": -0.425, "mean_absolute_difference_as_percent_of_the_mean_size": 1.0, "mean_absolute_difference_in_changes_between_members_as_percent_of_their_mean_size": 28.0}, "HSE06 against r²SCAN+rVV10": {"on_each_member's_sign": {"agree": 4, "disagree": 0}, "on_each_pair's_order": {"agree": 3, "disagree": 0, "too_close_to_tell": 3}, "mean_difference": -2.22, "mean_absolute_difference_as_percent_of_the_mean_size": 3.1, "mean_absolute_difference_in_changes_between_members_as_percent_of_their_mean_size": 17.3}}}, {"quantity": "the polarisation that reverses by the layered hexagonal structure, in μC/cm²", "methods_and_checks": ["DFT, from structures that the learned potential PET-MAD proposed. Each semilocal functional has its own relaxations, and any other method is a single point on those of r²SCAN+rVV10. A film is a bulk cell, strained from its own composition's stress-free wurtzite phase. The nearest checks against measurements follow, for r²SCAN+rVV10. The polarisation, against the remanent one of AlScN, AlBN, AlYN, AlGdN, GaScN and ZnMgO films: 7% off on 15 values (mark 10%); the changes are 37% off; 6 of 6 go the right way. This met our marks."], "members": [{"member": "Ti", "r²SCAN+rVV10": 118.4, "r²SCAN": 118.7, "PBEsol": 116.5, "LDA": 117.8}, {"member": "Zr", "r²SCAN+rVV10": 112.7, "r²SCAN": 112.9, "PBEsol": 110.7, "LDA": 111.9}, {"member": "Hf", "r²SCAN+rVV10": 113.1, "r²SCAN": 113.4, "PBEsol": 111.2, "LDA": 112.5}, {"member": "Si", "r²SCAN+rVV10": 125.8, "r²SCAN": 125.8, "PBEsol": 124.3, "LDA": 126.1}], "agreement": {"margin": 0.3, "all methods": {"on_each_member's_sign": {"agree": 4, "disagree": 0}, "on_each_pair's_order": {"agree": 6, "disagree": 0}}, "r²SCAN against r²SCAN+rVV10": {"on_each_member's_sign": {"agree": 4, "disagree": 0}, "on_each_pair's_order": {"agree": 6, "disagree": 0}, "mean_difference": 0.2, "mean_absolute_difference_as_percent_of_the_mean_size": 0.2, "mean_absolute_difference_in_changes_between_members_as_percent_of_their_mean_size": 2.2}, "PBEsol against r²SCAN+rVV10": {"on_each_member's_sign": {"agree": 4, "disagree": 0}, "on_each_pair's_order": {"agree": 6, "disagree": 0}, "mean_difference": -1.82, "mean_absolute_difference_as_percent_of_the_mean_size": 1.6, "mean_absolute_difference_in_changes_between_members_as_percent_of_their_mean_size": 3.4}, "LDA against r²SCAN+rVV10": {"on_each_member's_sign": {"agree": 4, "disagree": 0}, "on_each_pair's_order": {"agree": 6, "disagree": 0}, "mean_difference": -0.425, "mean_absolute_difference_as_percent_of_the_mean_size": 0.5, "mean_absolute_difference_in_changes_between_members_as_percent_of_their_mean_size": 7.4}}}]}